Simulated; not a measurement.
{"formula": "NiGeTe", "space_group": "P2_1/c", "property": "electric field gradients and quadrupole couplings", "method": {"name": "r²SCAN", "program": "our DFT code", "known_error": "In our tests on 74 crystals, 83 quadrupole couplings of various elements lay typically 10% from the measured ones, and within 25% four times in five, though small ones can be far off."}, "notes": ["The gradients are for atoms at rest. Vzz is the tensor's principal value of largest size. A coupling is the size of eQVzz/h, for the isotope's tabulated quadrupole moment Q (Stone, IAEA, INDC(NDS)-0833, 2021).", "Spin–orbit coupling is left out, which can move the gradients at and beside Te. In our tests it moved some heavy elements' by next to nothing, and Bi's in Bi₂Se₃ by over half.", "The gradient at Ni is less sure than the known error says. In our repeats of gradients over 0.3 × 10²¹ V/m² that passed our other checks, our DFT code's and VASP's sizes differed by over a quarter at 17 of 48 sites of Ni and 12 of 44 of Ir, against 4% of all others."], "caution": "Some of these results are doubtful; see the notes after them.", "values": {"sites": {"Ni": {"Vzz_1e21_V_per_m2": -0.75, "asymmetry": 0.92, "isotope": "61Ni", "quadrupole_coupling_size_MHz": 2.94, "highest_NQR_line_MHz": 1.67}, "Ge": {"Vzz_1e21_V_per_m2": 11.1, "asymmetry": 0.51, "Vzz_axis": "at 82° to its shortest bond (to Ni)", "isotope": "73Ge", "quadrupole_coupling_size_MHz": 52.6, "highest_NQR_line_MHz": 8.58}, "Te": {"Vzz_1e21_V_per_m2": -6.85, "asymmetry": 0.91}}}, "structure": {"cell": {"a": 6.277, "b": 6.08, "c": 6.236, "beta": 106.08}, "sites": [["Ni", "4e", 0.2378, 0.0141, 0.2526], ["Ge", "4e", 0.1279, 0.1413, 0.8732], ["Te", "4e", 0.3447, 0.6311, 0.1557]], "relaxed_in": "r²SCAN", "starting_structure": "a calculated one from the Alexandria database"}, "ground_state": {"method": "r²SCAN", "program": "our DFT code", "energy_above_hull_meV_per_atom": 33, "magnetic_order": "none"}, "notes_on_the_results": {"notes": ["By Löwdin's projections, Ge's p orbital along the axis of Vzz holds 0.75 electrons, and the two across it 0.95 each on average. These counts move charge from anions to cations, so they compare only between sites with like neighbours, and to about 0.03 electron. In our tests an imbalance of under 0.2 electron followed the gradient poorly.", "At Ni and Te, a coarser mesh of k-points may change the gradient by up to a quarter, or by 0.04 × 10²¹ V/m² where it is small.", "Where the asymmetry is near 1, Vzz's sign and axis say little.", "The remaining notes are on the crystal's structure and ground state.", "Another structure of this formula, one built by analogy in space group Pbca, lies 7 meV per atom below the crystal."]}, "run_times": {"this_property": ["Our DFT code, r²SCAN single point with electric field gradients, 2 runs (12 atoms): 14 s (392 k-points) and 19 s (840 k-points) on 16 vCPUs (AMD EPYC).", "Our DFT code, r²SCAN single point (12 atoms, 392 k-points): 23 s on 16 vCPUs (AMD EPYC).", "Together these used 15 vCPU-minutes."]}}